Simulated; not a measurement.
{"formula": "IrZn6", "space_group": "Cmmm", "property": "relaxed structure and formation energy", "method": {"name": "r²SCAN", "program": "dft", "known_error": "On alloys and other crystals with few anions or none in our tests, it missed measured formation enthalpies by 0.05 eV per atom and volumes by 1.5% on average. Its competing phases and elements may have used any of our builds. Put on one zero, their energies agreed within 0.13 meV per atom in nine of ten, but about one magnetic run in fifty ended in another state."}, "notes": ["A learned potential took the relaxation's first steps, and DFT finished it. No distortion of lower symmetry was looked for, except any that an order of spins or orbitals brings, so the crystal may be unstable against one.", "The values with spin–orbit coupling rest on a further run, with no atom moved. All the others leave it out.", "The hull is built from a list of measured and predicted phases of these elements, in the same method. Most of those were relaxed by a learned potential and then loosely by DFT, which in a few left the potential's cell as it was.", "In our tests the cohesive energies of 22 transition metals missed by 0.4 eV per atom on average, and a compound carries its elements' errors in proportion.", "The states at the Fermi level are averaged over about 0.1 eV.", "A label such as Zn1 counts that element's sites, in the structure's order.", "The formation energy is relative to fcc Ir and hcp Zn.", "Our list of phases has no other structure of this formula, so none was compared."], "values": {"formation_energy_eV_per_atom": -0.189, "energy_above_hull_meV_per_atom": 23, "cohesive_energy_eV_per_atom": 2.47, "band_gap_eV": 0.0, "states_at_fermi_level_per_eV_per_atom": 0.29, "unenhanced_sommerfeld_coefficient_mJ_per_K2_per_mol_of_atoms": 0.69, "density_g_per_cm3": 9.35, "volume_Å3_per_atom": 14.83, "magnetic_order": "none", "formation_energy_with_spin_orbit_eV_per_atom": -0.184, "band_gap_with_spin_orbit_eV": 0.0, "states_at_fermi_level_with_spin_orbit_per_eV_per_atom": 0.29, "dimensions_of_bonding": 3, "is_polar": false, "nearest_neighbours_Å": {"Ir–Zn": 2.57, "Zn–Zn": 2.58}, "neighbours": {"Ir": "12 Zn (4 at 2.57, 4 at 2.63 and 4 at 2.80 Å) [cuboctahedron]", "Zn1": "2 Ir at 2.57 Å and 10 Zn (4 at 2.59, 4 at 2.85 and 2 at 3.25 Å)", "Zn2": "9 Zn at 2.58 to 2.85 Å and 2 Ir at 2.80 Å", "Zn3": "8 Zn (6 at 2.59 and 2 at 2.63 Å) and 2 Ir at 2.63 Å"}, "lowest_mixture_of_other_formulas": [{"formula": "Ir2Zn11", "space_group": "I-43m", "share_of_atoms": 0.675, "formation_energy_eV_per_atom": -0.225, "structure_is_from": "the Materials Project"}, {"formula": "Ir3Zn22", "space_group": "C2/m", "share_of_atoms": 0.325, "formation_energy_eV_per_atom": -0.185, "structure_is_by_analogy": true}], "energy_above_that_mixture_meV_per_atom": 23}, "structure": {"cell": {"a": 6.494, "b": 7.984, "c": 4.006}, "sites": [["Ir", "2a", 0, 0, 0], ["Zn", "4e", 0.25, 0.25, 0], ["Zn", "4h", 0.3014, 0, 0.5], ["Zn", "4j", 0, 0.2131, 0.5]], "relaxed_in": "r²SCAN", "before_relaxation": {"source": "a calculated one, made by putting other elements into a structure from the Materials Project or the Crystallography Open Database and relaxing it with the learned potential PET-OMat", "space_group": "Cmmm", "cell": {"a": 6.668, "b": 8.031, "c": 4.042}, "sites": [["Ir", "2a", 0, 0, 0], ["Zn", "4e", 0.25, 0.25, 0], ["Zn", "4h", 0.3016, 0, 0.5], ["Zn", "4j", 0, 0.2134, 0.5]]}}, "notes_on_the_results": {"notes": ["The relaxed crystal is itself among the listed phases, one from Alexandria.", "No lower state came from starting with parallel or opposed spins."]}, "run_times": {"relaxation_and_ground_state": ["r²SCAN single point, 10 runs: from 7 s (7 atoms, 336 k-points, light settings) to 21 s (14 atoms, 168 k-points, spin-polarised, light settings) on 4 vCPUs, summing to 1.8 min.", "r²SCAN single point, 4 runs (14 atoms, spin-polarised, light settings): from 8 s to 10 s (both of those: 192 k-points) on 16 vCPUs (AMD EPYC), summing to 37 s.", "r²SCAN relaxation (7 atoms, 360 k-points, 6 steps): 19 s on 4 vCPUs (AMD EPYC).", "r²SCAN relaxation (7 atoms, 900 k-points, 4 steps): 11 s on 16 vCPUs (AMD EPYC).", "r²SCAN single point with band energies (7 atoms, 448 k-points, bands at 346 k-points): 9 s on 16 vCPUs (AMD EPYC).", "r²SCAN single point with density of states (7 atoms, 216 k-points, 1,728-point k-mesh for the density of states): 16 s on 4 vCPUs (AMD EPYC).", "r²SCAN+SOC single point with density of states (7 atoms, 216 k-points, 1,728-point k-mesh for the density of states): 20 s on 16 vCPUs (AMD EPYC).", "Together these used 30 vCPU-minutes."]}}